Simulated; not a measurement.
{"material": "amorphous SiO₂/largely crystalline HfO₂ with an oxide layer of 75% Be and 25% Ti", "family": "dipole layers between amorphous silica and largely crystalline hafnia", "design": {"dopant": "Ti", "codopant": "Be", "share": 75}, "added_cations_1e14_per_cm2": {"Be": 5.44, "Ti": 1.81}, "method": "Learned potentials made this structure. NEP89 quenched the two films, and PET-MAD relaxed them, and then, with every mass set to 25 u, melted the middle of the stack at 5000 K, held it at 3200 K for 4.5 ps, cooled it to 1400 K in 9 ps and then to 100 K, and relaxed it. r²SCAN at 500 eV (PAW, Γ point, dipole correction) then relaxed it for up to 12 steps, towards 0.12 eV/Å. Atoms tagged 0 stayed where the potentials put them, and those tagged 2 moved as one body. The undoped stacks' and crystalline oxides' values were calculated beforehand in the DFT code, with the same PAW files. A threshold shift is the vacuum step of a blank, which is the same stack with a layer of HfO₂, less this stack's.", "check_against_measurements": "This method missed its check: for six elements, differences between mean shifts were 0.32 V off, where 0.25 was allowed and predicting no change gives 0.44. That supports a large change's direction, and not its size. The other quantities are unchecked. No measured shift was compared for Be. Measured with Ti alone, in other stacks: about +0.25 V for 1 nm of its oxide (Maeng et al., Applied Physics Letters 96, 082905, 2010).", "limits": "There is no silicon channel, gate metal or fixed charge, and the layer was put at the interface by hand. The potentials have no explicit long-range electrostatics. PET-MAD's energies favour large dipoles more than r²SCAN's do, so it probably exaggerates differences between layers. The slab's free faces can set its gap. The melt's height is fixed by an assumed volume for each oxide, which the added thickness mostly repeats.", "note": "This is one small glass. Its step scatters from glass to glass by 0.6 to 1.2 V, depending on the layer, so only the mean of many is a prediction. A state's shares are as the DFT code divides it among the atoms, and another division would give other shares.", "zero_of_the_shifts": "The blank only adds HfO₂ to HfO₂, which should shift nothing, yet its vacuum step lies 0.26 ± 0.05 V from that of the stack with no layer, for an unknown cause. So the zero of these shifts is unsure by about that much, and those from the blank were mostly more negative than the measured ones.", "threshold_shift_of_all_cells_V": {"mean": 0.125, "standard_error": 0.074, "cells": 128, "mean_from_the_stack_with_no_layer": 0.389}, "r2SCAN": {"vacuum_step_hafnia_less_silica_eV": -2.146, "slab_gap_eV": 2.866, "highest_filled_state_shares": {"O": 0.95, "Si": 0.03, "Hf": 0.0, "Be": 0.02, "Ti": 0.0}, "lowest_empty_state_shares": {"O": 0.18, "Si": 0.0, "Hf": 0.05, "Be": 0.0, "Ti": 0.76}, "threshold_shift_V": 0.587, "largest_force_left_eV_per_angstrom": 0.062, "dopants": {"Be": {"effective_coordination_number": 3.57, "oxygen_bond_angstrom": 1.629, "share_of_its_oxygens_on_Si": 0.33, "share_of_its_oxygens_on_Hf": 0.72}, "Ti": {"effective_coordination_number": 4.12, "oxygen_bond_angstrom": 1.871, "share_of_its_oxygens_on_Si": 0.0, "share_of_its_oxygens_on_Hf": 0.75}}, "Si_O_Si_bridges": 43, "oxygens_on_one_Si": 10, "O_O_bonds": 0}, "structure_from_the_learned_potentials": {"cell_angstrom": [10.5, 10.5, 27.0], "elements": "O O Si O O O O Si Si O O Si O O O Si O O Si Si Si O O Si O O O Si O O Si Si O O O O O Si Si O O O Si Si O O Si O O Si O O O O O O O O O Si O Si Si O O O O Si Si O O Si O Hf O Hf O Hf Hf O O Hf Hf O O O O Hf O O O O O O O Hf O Hf O Hf O Hf O O Hf O O Hf O O O Hf O Hf O O O O O Hf O O O Hf O O O O Hf Hf O Hf Hf Hf O O O Hf O O O O O Hf Be O Be Be O O Ti O Be O O O O Be Ti O Be O", "tags": "011101000101001110010010000011001100010010101110111010100001101011110111112211121121222211222112111112122111222222221111121112121221121222211222111111111111111111", "positions_angstrom": [[2.293, 9.936, 6.997], [6.762, 10.167, 10.385], [3.624, 7.98, 12.894], [2.67, 5.402, 10.587], [10.026, 10.475, 7.202], [0.345, 5.913, 12.087], [7.614, 9.796, 5.893], [3.198, 8.731, 6.402], [0.568, 2.601, 8.47], [4.239, 1.346, 12.209], [9.346, 1.275, 5.105], [3.672, 0.101, 11.343], [1.461, 1.271, 8.478], [9.196, 4.045, 5.237], [5.765, 3.524, 11.857], [6.786, 6.468, 9.456], [7.448, 8.192, 12.122], [6.15, 9.936, 8.049], [1.002, 10.329, 7.896], [7.154, 4.293, 11.553], [3.392, 6.002, 7.279], [3.493, 7.612, 7.555], [7.352, 5.47, 12.611], [0.441, 7.893, 5.602], [5.853, 1.203, 6.087], [0.282, 7.858, 7.244], [1.754, 5.787, 7.345], [6.083, 5.442, 6.544], [7.93, 7.684, 9.551], [4.32, 0.307, 9.841], [0.398, 6.431, 8.054], [9.341, 2.633, 6.026], [7.126, 5.021, 10.079], [3.719, 3.085, 10.362], [2.081, 8.043, 5.33], [0.166, 2.857, 6.928], [4.703, 9.292, 5.921], [2.972, 4.229, 9.53], [6.062, 10.117, 6.432], [10.09, 9.16, 5.021], [3.416, 3.653, 13.025], [6.029, 2.026, 8.548], [1.502, 6.414, 11.049], [9.2, 10.286, 5.797], [0.73, 9.55, 9.327], [1.561, 3.746, 8.974], [0.55, 10.136, 10.838], [9.614, 5.577, 7.458], [9.886, 0.777, 11.008], [4.289, 2.936, 11.881], [9.814, 2.755, 9.467], [6.267, 6.156, 7.987], [4.872, 6.974, 13.324], [4.55, 5.86, 6.077], [2.04, 0.11, 11.32], [10.116, 6.56, 5.09], [7.469, 5.895, 5.771], [5.995, 3.833, 6.548], [8.076, 2.392, 7.005], [5.819, 0.473, 9.244], [4.229, 9.258, 12.054], [9.087, 5.544, 5.882], [9.658, 2.411, 11.052], [3.85, 4.76, 8.248], [10.411, 9.013, 11.85], [2.398, 7.494, 11.888], [5.73, 7.436, 10.323], [6.948, 8.548, 10.598], [6.465, 2.39, 7.03], [8.202, 3.019, 11.494], [0.638, 6.661, 9.642], [0.272, 5.834, 13.705], [4.666, 10.145, 16.354], [7.864, 1.384, 17.848], [4.714, 0.693, 19.97], [8.206, 1.955, 21.548], [9.696, 7.066, 14.168], [1.36, 6.113, 17.802], [2.389, 3.781, 14.644], [6.452, 3.106, 21.977], [6.485, 7.481, 18.07], [6.443, 8.952, 16.654], [9.952, 4.541, 20.446], [9.82, 4.735, 18.248], [4.713, 5.943, 19.964], [9.959, 0.665, 21.923], [1.203, 0.699, 19.965], [4.708, 7.203, 21.546], [8.589, 5.525, 16.122], [3.103, 7.231, 17.808], [9.962, 8.356, 21.976], [8.209, 8.671, 20.162], [4.711, 8.67, 20.157], [6.45, 10.197, 18.32], [6.485, 4.889, 18.296], [4.707, 1.955, 21.549], [5.54, 5.31, 15.868], [4.915, 6.157, 17.762], [7.627, 0.266, 16.188], [9.062, 8.927, 13.223], [7.851, 2.994, 16.543], [1.204, 1.956, 21.547], [1.786, 5.689, 14.267], [1.203, 3.423, 20.156], [1.205, 7.206, 21.542], [1.43, 10.177, 16.373], [6.166, 2.5, 14.685], [9.733, 3.816, 16.377], [6.463, 0.665, 21.92], [4.706, 3.417, 20.154], [2.956, 5.913, 21.908], [9.959, 9.793, 20.449], [8.202, 5.949, 19.965], [2.955, 4.536, 20.443], [8.204, 3.422, 20.158], [1.198, 5.946, 19.962], [7.007, 7.213, 14.513], [3.128, 4.778, 18.32], [10.164, 4.405, 14.323], [10.255, 8.828, 16.608], [10.106, 7.268, 18.1], [2.956, 8.353, 21.974], [2.762, 2.093, 17.894], [4.43, 0.858, 17.919], [10.006, 10.004, 18.257], [6.457, 5.914, 21.922], [1.237, 7.541, 16.271], [6.456, 8.355, 21.979], [3.022, 8.705, 16.25], [6.462, 9.789, 20.451], [8.214, 0.698, 19.967], [1.131, 0.876, 17.918], [8.291, 6.358, 17.927], [6.455, 4.54, 20.448], [8.349, 8.08, 16.402], [9.954, 3.107, 21.976], [2.956, 0.664, 21.916], [8.208, 7.203, 21.55], [2.955, 3.105, 21.974], [4.91, 7.652, 16.087], [9.964, 1.999, 17.479], [1.208, 8.673, 20.152], [9.953, 5.915, 21.918], [2.959, 9.789, 20.449], [6.708, 6.855, 12.953], [1.155, 2.166, 14.622], [0.086, 0.959, 14.715], [8.35, 6.74, 15.129], [1.354, 4.305, 16.625], [9.332, 1.994, 14.484], [7.626, 1.312, 14.601], [7.715, 10.492, 13.467], [5.499, 6.71, 14.844], [0.194, 2.934, 12.146], [2.995, 8.535, 14.299], [2.92, 10.005, 18.376], [5.911, 2.214, 17.677], [2.832, 3.589, 17.331], [5.887, 3.506, 16.147], [3.83, 3.416, 16.041], [10.373, 2.949, 13.623], [10.052, 9.934, 14.74]]}, "structure_after_r2SCAN": {"cell_angstrom": [10.5, 10.5, 27.0], "elements": "O O Si O O O O Si Si O O Si O O O Si O O Si Si Si O O Si O O O Si O O Si Si O O O O O Si Si O O O Si Si O O Si O O Si O O O O O O O O O Si O Si Si O O O O Si Si O O Si O Hf O Hf O Hf Hf O O Hf Hf O O O O Hf O O O O O O O Hf O Hf O Hf O Hf O O Hf O O Hf O O O Hf O Hf O O O O O Hf O O O Hf O O O O Hf Hf O Hf Hf Hf O O O Hf O O O O O Hf Be O Be Be O O Ti O Be O O O O Be Ti O Be O", "tags": "011101000101001110010010000011001100010010101110111010100001101011110111112211121121222211222112111112122111222222221111121112121221121222211222111111111111111111", "positions_angstrom": [[2.293, 9.936, 6.997], [6.788, 10.235, 10.354], [3.718, 8.072, 12.78], [2.704, 5.425, 10.562], [10.026, 10.475, 7.202], [0.39, 6.025, 12.002], [7.614, 9.796, 5.893], [3.198, 8.731, 6.402], [0.568, 2.601, 8.47], [4.307, 1.401, 12.176], [9.346, 1.275, 5.105], [3.719, 0.172, 11.298], [1.461, 1.271, 8.478], [9.196, 4.045, 5.237], [5.876, 3.518, 11.651], [6.861, 6.526, 9.408], [7.518, 8.26, 12.014], [6.15, 9.936, 8.049], [1.002, 10.329, 7.896], [7.236, 4.382, 11.537], [3.392, 6.002, 7.279], [3.493, 7.612, 7.555], [7.293, 5.54, 12.635], [0.441, 7.893, 5.602], [5.853, 1.203, 6.087], [0.282, 7.858, 7.244], [1.754, 5.787, 7.345], [6.083, 5.442, 6.544], [7.963, 7.781, 9.438], [4.319, 0.355, 9.786], [0.398, 6.431, 8.054], [9.341, 2.633, 6.026], [7.317, 5.134, 10.08], [3.711, 3.08, 10.326], [2.081, 8.043, 5.33], [0.166, 2.857, 6.928], [4.703, 9.292, 5.921], [2.964, 4.232, 9.515], [6.062, 10.117, 6.432], [10.09, 9.16, 5.021], [3.589, 3.772, 12.941], [6.029, 2.026, 8.548], [1.573, 6.483, 10.984], [9.2, 10.286, 5.797], [0.731, 9.588, 9.342], [1.54, 3.758, 8.986], [0.603, 10.195, 10.844], [9.614, 5.577, 7.458], [9.978, 0.863, 11.127], [4.387, 2.978, 11.797], [9.804, 2.733, 9.46], [6.267, 6.156, 7.987], [4.984, 7.103, 13.229], [4.55, 5.86, 6.077], [2.092, 0.153, 11.327], [10.116, 6.56, 5.09], [7.469, 5.895, 5.771], [5.995, 3.833, 6.548], [8.076, 2.392, 7.005], [5.826, 0.499, 9.218], [4.335, 9.327, 11.942], [9.087, 5.544, 5.882], [9.76, 2.507, 11.07], [3.85, 4.76, 8.248], [10.456, 9.038, 11.801], [2.493, 7.565, 11.792], [5.789, 7.474, 10.276], [6.987, 8.616, 10.508], [6.465, 2.39, 7.03], [8.345, 3.156, 11.593], [0.681, 6.719, 9.612], [0.362, 5.987, 13.608], [4.812, 10.398, 16.161], [8.015, 1.613, 17.644], [4.867, 0.985, 19.781], [8.359, 2.246, 21.36], [9.793, 7.208, 14.07], [1.507, 6.372, 17.626], [2.525, 3.948, 14.521], [6.605, 3.398, 21.789], [6.621, 7.756, 17.89], [6.579, 9.195, 16.447], [10.105, 4.832, 20.258], [9.986, 5.029, 18.089], [4.866, 6.234, 19.776], [10.112, 0.956, 21.734], [1.355, 0.99, 19.777], [4.861, 7.494, 21.357], [8.687, 5.76, 15.997], [3.24, 7.507, 17.662], [10.114, 8.647, 21.787], [8.362, 8.962, 19.974], [4.864, 8.961, 19.969], [6.598, 10.454, 18.126], [6.641, 5.165, 18.133], [4.86, 2.246, 21.36], [5.665, 5.556, 15.724], [5.053, 6.414, 17.597], [7.765, 0.509, 15.993], [9.086, 9.033, 13.139], [8.009, 3.231, 16.361], [1.356, 2.247, 21.359], [1.89, 5.848, 14.13], [1.356, 3.714, 19.968], [1.358, 7.497, 21.354], [1.557, 10.424, 16.183], [6.304, 2.735, 14.518], [9.871, 4.076, 16.271], [6.615, 0.956, 21.732], [4.859, 3.708, 19.965], [3.108, 6.205, 21.72], [10.112, 10.084, 20.261], [8.354, 6.24, 19.777], [3.107, 4.827, 20.255], [8.356, 3.713, 19.97], [1.35, 6.238, 19.774], [7.119, 7.48, 14.408], [3.296, 5.05, 18.133], [10.253, 4.564, 14.223], [10.406, 9.07, 16.447], [10.261, 7.546, 17.944], [3.109, 8.644, 21.786], [2.908, 2.355, 17.735], [4.583, 1.123, 17.72], [10.153, 10.283, 18.076], [6.61, 6.205, 21.733], [1.38, 7.769, 16.102], [6.609, 8.646, 21.791], [3.161, 8.948, 16.095], [6.614, 10.08, 20.263], [8.367, 0.989, 19.779], [1.284, 1.143, 17.721], [8.43, 6.661, 17.767], [6.608, 4.831, 20.26], [8.497, 8.333, 16.247], [10.106, 3.398, 21.787], [3.109, 0.955, 21.728], [8.36, 7.494, 21.361], [3.108, 3.396, 21.785], [5.028, 7.893, 15.937], [10.103, 2.26, 17.317], [1.361, 8.964, 19.963], [10.105, 6.206, 21.73], [3.112, 10.08, 20.26], [6.736, 6.989, 12.861], [1.264, 2.349, 14.524], [0.201, 1.108, 14.528], [8.454, 6.95, 15.008], [1.506, 4.527, 16.491], [9.453, 2.099, 14.224], [7.734, 1.501, 14.366], [7.72, 10.593, 13.343], [5.607, 6.931, 14.741], [0.377, 3.1, 12.044], [3.103, 8.677, 14.164], [3.066, 10.284, 18.181], [6.07, 2.466, 17.498], [2.983, 3.846, 17.166], [6.069, 3.748, 15.971], [3.978, 3.63, 15.892], [10.522, 3.106, 13.52], [10.15, 10.099, 14.576]]}, "run_times": ["melt and quench of 2 cells with the learned potential PET-MAD, 64 runs (162 atoms): 3,351 to 7,059 s each on 4 vCPUs (AMD EPYC).", "r²SCAN relaxation, 128 runs (162 atoms): 124 to 1,234 s each on 16 vCPUs (AMD EPYC, Intel Xeon).", "HSE06 single point, 4 runs (162 atoms): 381 to 1,154 s each on 16 vCPUs (AMD EPYC, Intel Xeon)."]}